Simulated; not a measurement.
{"formula": "SrTi2O5", "space_group": "Cmcm", "property": "spin–orbit splittings at the band edges", "method": {"name": "r²SCAN with spin–orbit coupling", "program": "dft", "known_error": "In our tests on 11 semiconductors with no atom heavier than tellurium, r²SCAN's split-off energies were typically 5% under the measured ones (in Carrier and Wei, arXiv:cond-mat/0403409), while its gaps are usually too narrow, and its spin splittings have had only one test against measurement (Sakano et al., arXiv:1205.3005)."}, "notes": ["The bands, and so the gap, were made self-consistent with spin–orbit coupling, with no atom moved.", "The crystal has an inversion, which with time reversal keeps every level twofold, so no band's spins are split.", "Coordinates of k are in the reciprocal axes of the conventional cell.", "The remaining notes are on the crystal's structure and ground state.", "The gap in r²SCAN is typically 20 to 30% too narrow, by our tests."], "caution": "The crystal's structure or ground state is in some doubt; see the notes after the results.", "structure": {"cell": {"a": 3.873, "b": 10.052, "c": 10.027}, "sites": [["Sr", "4c", 0, 0.0734, 0.25], ["Ti", "8f", 0, 0.3614, 0.059], ["O", "4c", 0, 0.3181, 0.25], ["O", "8f", 0, 0.1734, 0.5327], ["O", "8f", 0, 0.4581, 0.6104]], "relaxed_in": "r²SCAN", "starting_structure": "a calculated one from the Alexandria database"}, "values": {"r²SCAN_gap_without_the_coupling_eV": 2.75, "r²SCAN_gap_with_the_coupling_eV": 2.75, "valence_top_at": "near k = (0, 0.67, 0)", "conduction_bottom_at": "Γ", "valence_spin_splitting_meV": 0, "valence_spin_splitting_coefficient_α_eV_Å": 0, "conduction_spin_splitting_meV": 0, "conduction_spin_splitting_coefficient_α_eV_Å": 0}, "ground_state": {"method": "r²SCAN", "program": "dft", "energy_above_hull_meV_per_atom": 65, "magnetic_order": "none"}, "notes_on_the_results": {"notes": ["Without the coupling, neither edge is a threefold level that lies clear of the other bands, so no split-off energy is given.", "The remaining notes are on the crystal's structure and ground state.", "Another structure of this formula, one built by analogy with a form of BaTi₂O₅, in space group C2, lies 53 meV per atom below the crystal."]}, "run_times": {"this_property": ["r²SCAN+SOC single point with band energies (16 atoms, 48 k-points, with a search for the band edges over many further k-points): 15 s on 16 vCPUs (AMD EPYC)."]}}